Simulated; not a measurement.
{"formula": "SrCrSn(PO4)3", "space_group": "R-3", "property": "relaxed structure and formation energy", "method": {"name": "r²SCAN+U (U = 1 eV on Cr)", "program": "dft", "known_error": "On oxides and halides with a U in our tests, it missed measured formation enthalpies by 0.03 eV per atom and volumes by 1% on average. Its competing phases and elements may have used any of our builds. Put on one zero, their energies agreed within 0.13 meV per atom in nine of ten, but about one magnetic run in fifty ended in another state."}, "notes": ["The values with spin–orbit coupling rest on a further run, with no atom moved and the spins started along c. All the others leave it out.", "The hull is built from a list of measured and predicted phases of these elements, in the same method. Most of those were relaxed by a learned potential and then loosely by DFT, which in a few left the potential's cell as it was.", "The energies of the metals with a U, and of O₂, F₂ and Cl₂, each have a shift that is fitted to measured formation enthalpies.", "A label such as Sr1 counts that element's sites, in the structure's order.", "Our list of phases has no other structure of this formula, so none was compared.", "In our tests on oxides, the gap in r²SCAN with a U missed measured ones by 0.5 eV on average, and was about as often too wide as too narrow.", "r²SCAN+U can choose the wrong magnetic order, or give one to a crystal that really has none."], "values": {"formation_energy_eV_per_atom": -2.606, "energy_above_hull_meV_per_atom": 3, "band_gap_eV": 3.83, "gap_is_direct": false, "least_direct_gap_eV": 3.85, "density_g_per_cm3": 3.91, "volume_Å3_per_atom": 12.81, "magnetic_order": "antiferromagnetic", "kind_of_order_is_decided_in_this_method": true, "net_moment_μB_per_formula_unit": 0.0, "formation_energy_with_spin_orbit_eV_per_atom": -2.605, "band_gap_with_spin_orbit_eV": 3.82, "dimensions_of_bonding": 3, "is_polar": false, "nearest_neighbours_Å": {"P–O": 1.52, "Cr–O": 1.97, "Sn–O": 2.0, "Sr–O": 2.54}, "neighbours": {"Sr1": "12 O (6 at 2.66 and 6 at 3.40 Å) [6 more O at 3.89 Å]", "Sr2": "12 O (6 at 2.54 and 6 at 3.32 Å)", "Cr": "6 O (3 at 1.97 and 3 at 1.99 Å) [CrO₆ octahedron, angles 83 to 93°]", "Sn": "6 O (3 at 2.00 and 3 at 2.06 Å) [SnO₆ octahedron, angles 81 to 98°]", "P": "4 O at 1.52 to 1.55 Å", "O1": "1 P at 1.54 Å, 1 Sn at 2.00 Å (P–O–Sn 147°) and 1 Sr at 3.40 Å", "O2": "1 P at 1.55 Å, 1 Sn at 2.06 Å (P–O–Sn 137°) and 1 Sr at 2.54 Å", "O3": "1 P at 1.52 Å, 1 Cr at 1.97 Å (P–O–Cr 140°) and 1 Sr at 3.32 Å", "O4": "1 P at 1.53 Å, 1 Cr at 1.99 Å (P–O–Cr 140°) and 1 Sr at 2.66 Å"}, "shortest_distances_of_other_pairs_Å": {"Sr–Sn": 3.39, "Sr–Cr": 3.47, "Sr–P": 3.53}, "lowest_mixture_of_other_formulas": [{"formula": "SrSn(PO4)2", "space_group": "C2/c", "share_of_atoms": 0.667, "formation_energy_eV_per_atom": -2.678, "structure_is_from": "the Materials Project"}, {"formula": "CrPO4", "space_group": "Imma", "share_of_atoms": 0.333, "formation_energy_eV_per_atom": -2.47, "structure_is_from": "the Materials Project"}], "energy_above_that_mixture_meV_per_atom": 3}, "measured": ["Measured: volume 12.79 Å³/atom (diffraction)."], "structure": {"cell": {"a": 8.344, "c": 22.941}, "sites": [["Sr", "3a", 0, 0, 0], ["Sr", "3b", 0, 0, 0.5], ["Cr", "6c", 0, 0, 0.1511], ["Sn", "6c", 0, 0, 0.352], ["P", "18f", 0.004, 0.2916, 0.7522], ["O", "18f", 0.0174, 0.2145, 0.6924], ["O", "18f", 0.0273, 0.8308, 0.5881], ["O", "18f", 0.0703, 0.8489, 0.1986], ["O", "18f", 0.0706, 0.8629, 0.9049]], "relaxed_in": "r²SCAN+U (U = 1 eV on Cr)", "before_relaxation": {"source": "a calculated one from the Open Quantum Materials Database", "space_group": "R-3", "cell": {"a": 8.259, "c": 23.016}, "sites": [["Sr", "3a", 0, 0, 0], ["Sr", "3b", 0, 0, 0.5], ["Cr", "6c", 0, 0, 0.1512], ["Sn", "6c", 0, 0, 0.3527], ["P", "18f", 0.0045, 0.2926, 0.7522], ["O", "18f", 0.0123, 0.2164, 0.6915], ["O", "18f", 0.0417, 0.8371, 0.5871], ["O", "18f", 0.0791, 0.8523, 0.1993], ["O", "18f", 0.0833, 0.8712, 0.905]]}}, "notes_on_the_results": {"notes": ["DFT reaches this structure both by itself and after a learned potential has taken the relaxation's first steps. No distortion of lower symmetry was looked for, except any that an order of spins or orbitals brings, so the crystal may be unstable against one.", "Through its 12 O, Sr1 shares faces with 2 Cr, edges with 6 P, and corners with 6 Sn. Through its 12 O, Sr2 shares faces with 2 Sn, edges with 6 P, and corners with 6 Cr. Through its 6 O, Cr shares a face with 1 Sr, and corners with 3 Sr and 6 P. Through its 6 O, Sn shares a face with 1 Sr, and corners with 3 Sr and 6 P. Through its 4 O, P shares edges with 2 Sr, and corners with 2 Cr and 2 Sn.", "The formation energy is relative to fcc Sr (ferromagnetic in r²SCAN, unlike the real metal; the moments lower that metal by about 8 meV per Sr atom), Cr's fitted energy, grey Sn, black P (measured enthalpies usually start from red P or else from white P, which lies higher) and O₂'s fitted energy.", "The relaxed crystal is itself among the listed phases, one from the Materials Project, and the Materials Project or the COD lists a sample in its space group.", "Occupations of the d shells' natural orbitals, out of 1 for each spin, with U = 1 eV on Cr: Cr, majority 0.98, 0.97 × 2, 0.27 × 2 and minority 0.22 × 2, 0.08 × 3.", "The band gap is indirect, from Γ to the zone-boundary point k = (0, 0.5, 1). The least direct gap lies at the zone-boundary point k = (0, 0.5, 1). Here k is in the reciprocal axes of the conventional cell."]}, "run_times": {"relaxation_and_ground_state": ["The learned potential PET-OMat, first guess at the structure, which DFT may not use (36 atoms): 11 s on 4 vCPUs (AMD EPYC).", "r²SCAN+U single point, 13 runs (spin-polarised): from 10 s (36 atoms, 25 k-points, light settings) to 40 s (36 atoms, 98 k-points) on 16 vCPUs (AMD EPYC), summing to 4.8 min.", "r²SCAN+U relaxation, 2 runs (36 atoms, spin-polarised): 16 s (25 k-points, 7 steps) and 23 s (16 k-points, 6 steps) on 16 vCPUs (AMD EPYC).", "r²SCAN+U single point (36 atoms, 25 k-points, light settings): 24 s on 4 vCPUs (AMD EPYC).", "r²SCAN+U single point with band energies, 4 runs (36 atoms, spin-polarised): from 19 s (16 k-points, bands at 10 k-points) to 81 s (98 k-points, bands at 44 k-points) on 16 vCPUs (AMD EPYC), summing to 3.6 min.", "r²SCAN+U+SOC single point with band energies (36 atoms, 16 k-points, bands at 10 k-points): 2.5 min on 16 vCPUs (AMD EPYC).", "Together these used 3.1 vCPU-hours."]}}